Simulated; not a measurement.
{"formula": "Sc4Ir2Ag", "space_group": "R-3m", "property": "plasma frequency and Fermi velocity", "method": {"name": "r²SCAN", "program": "The DFT code and BoltzTraP2 26.3.1", "known_error": "In our tests on 28 metals, its plasma frequencies missed the measured ones by 13% in the median and were mostly too high, most of all in the magnets Fe and FeSn, at 1.7 and 2.6 times the measured."}, "notes": ["BoltzTraP2 interpolated the bands from 168 irreducible k-points. The sums over the Fermi surface are at 300 K, without spin–orbit coupling. The plasma frequency is Drude's, unscreened. All electrons are taken to have one mean free path λ, which isn't calculated. Correlations that make electrons heavier are left out."], "structure": {"cell": {"a": 4.603, "c": 22.129}, "sites": [["Sc", "6c", 0, 0, 0.1302], ["Sc", "6c", 0, 0, 0.3816], ["Ir", "6c", 0, 0, 0.2518], ["Ag", "3a", 0, 0, 0]], "relaxed_in": "r²SCAN", "starting_structure": "a calculated one from the Alexandria database"}, "values": {"plasma_frequency_eV": 3.99, "rms_fermi_velocity_1e5_m_per_s": 4.47, "resistivity_times_mean_free_path_1e-16_ohm_m2": 14.3, "lowest_plasma_frequency_eV": 3.94, "highest_plasma_frequency_eV": 4.02, "resistivity_times_mean_free_path_along_best_axis_1e-16_ohm_m2": 14.1, "resistivity_times_mean_free_path_along_worst_axis_1e-16_ohm_m2": 14.7}, "ground_state": {"method": "r²SCAN", "program": "dft", "energy_above_hull_meV_per_atom": 7, "magnetic_order": "none"}, "notes_on_the_results": {"notes": ["The plasma frequency is 4.02 eV in the ab plane and 3.94 along c, with a root mean square of 3.99. On their own k-mesh, these sums have 0.59 states per eV and atom at the Fermi level.", "The resistivity times λ is 14.1 × 10⁻¹⁶ Ω m² in the ab plane and 14.7 along c, with a harmonic mean of 14.3."]}, "run_times": {"this_property": ["r²SCAN single point with band energies, 2 runs (7 atoms, 392 k-points): 11 s (bands at 58 k-points) and 22 s (bands at 168 k-points) on 4 vCPUs (AMD EPYC).", "r²SCAN single point with band energies (7 atoms, 392 k-points, bands at 320 k-points): 13 s on 16 vCPUs (AMD EPYC).", "BoltzTraP2, band interpolation and Boltzmann transport, 2 runs (7 atoms, 4 bands): 3 s (58 irreducible k-points) and 3 s (168 irreducible k-points) on 4 vCPUs (AMD EPYC).", "Together these used 6.1 vCPU-minutes."]}}